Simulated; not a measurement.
{"formula": "RbCuSbCl6", "space_group": "P1", "property": "magnetic ground state among collinear orders", "method": {"name": "r²SCAN+rVV10", "program": "dft", "known_error": "On insulators without a U in our tests, it told rightly whether a magnet has a net moment or is an antiferromagnet in 124 of 135, missed measured ordered moments by 0.4 μB on average, and gave an order to 9 of 22 that really have none. Its competing phases and elements may have used any of our builds. Put on one zero, their energies agreed within 0.13 meV per atom in nine of ten, but about one magnetic run in fifty ended in another state."}, "notes": ["The moments are spins alone, and a site's is that within a sphere whose radius is about 0.4 of its atom's shortest bond.", "A label such as Cl2 counts that element's sites, in the structure's order.", "The values with spin–orbit coupling rest on a further run, with no atom moved and the spins started along c. All the others leave it out.", "r²SCAN binds monovalent Cu in halides too weakly against divalent Cu and the metal, by 0.3 to 0.5 eV for each Cu atom in our tests against measurement. So it makes the real CuCl, CuBr and CuI unstable, and halides with less Cu too stable.", "Without a U, the gap in r²SCAN+rVV10 of a compound with moments on an open d shell can be several times too narrow."], "caution": "Some of these results are doubtful; see the notes after them.", "values": {"magnetic_order": "antiferromagnetic", "kind_of_order_is_decided_in_this_method": true, "net_moment_μB_per_formula_unit": 0.0, "site_moments_μB": {"Cu": [0.57, -0.57], "Cl2": [0.06, -0.06], "Cl4": [0.1, -0.1], "Cl5": [0.08, -0.08], "Cl6": [0.08, -0.08]}, "with_spin_orbit": {"sizes_of_spin_moments_μB": {"Cu": 0.57}}, "without_it_on_the_same_k_points": {"sizes_of_spin_moments_μB": {"Cu": 0.57}}, "list_of_orders": [{"order": "the ground state's order (spins opposed in none of the Cu–Cu pairs at 5.80 Å, all at 6.52 Å and none at 6.97 Å)", "energy_meV_per_magnetic_atom": -2.5}, {"order": "spins opposed in none of the Cu–Cu pairs at 5.80 Å, all at 6.52 Å and all at 6.97 Å", "energy_meV_per_magnetic_atom": -2.3}, {"order": "spins opposed in all of the Cu–Cu pairs at 5.80 Å, all at 6.52 Å and none at 6.97 Å", "energy_meV_per_magnetic_atom": -2.2}, {"order": "spins opposed in all of the Cu–Cu pairs at 5.80 Å, all at 6.52 Å and all at 6.97 Å", "energy_meV_per_magnetic_atom": -2.1}, {"order": "parallel spins", "energy_meV_per_magnetic_atom": 0}]}, "structure": {"cell": {"a": 6.516, "b": 7.234, "c": 5.8, "alpha": 91.01, "beta": 89.75, "gamma": 119.39}, "sites": [["Rb", "1a", 0, 0, 0], ["Cu", "1a", 0.6587, 0.3301, 0.6574], ["Sb", "1a", 0.3373, 0.6705, 0.6289], ["Cl", "1a", 0.0075, 0.7127, 0.4589], ["Cl", "1a", -0.0023, 0.4221, 0.8847], ["Cl", "1a", 0.4311, 0.9198, 0.9519], ["Cl", "1a", 0.3379, 0.2669, 0.4557], ["Cl", "1a", 0.5678, 0.521, 0.9182], ["Cl", "1a", 0.7123, 0.0817, 0.4586]], "relaxed_in": "r²SCAN+rVV10", "starting_structure": "a calculated one from the Alexandria database"}, "ground_state": {"method": "r²SCAN+rVV10", "program": "dft", "energy_above_hull_meV_per_atom": 56}, "notes_on_the_results": {"notes": ["By their coarse meshes of k-points, the list's energies can be several meV off.", "The crystal's relaxation moved far from the starting structure.", "Spins are parallel out to 5.80 Å, and opposed in all of the Cu–Cu pairs at 6.52 Å and in none at 6.97 Å. The spins form alternating (1 −1 0) layers, 5.9 Å apart.", "This is the lowest state found from 13 collinear starts. The list's distances and energies, per Cu, are from rougher runs with fewer k-points, on the structure relaxed from parallel spins. With the full k-points, and relaxed only where that promised a gain, this state lies 2.5 meV per Cu below parallel spins. Relaxing this order promised next to no gain, so its structure is the one to which the parallel start relaxed. The list leaves out further states, from 0.0 up."]}}